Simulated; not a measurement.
{"formula": "LaTmO3", "space_group": "Pnma", "property": "point defect", "of": {"defect": "interstitial H"}, "method": {"name": "HSE06 supercell at one k-point, with the atoms held where r²SCAN left them after a search in PBEsol, and corrected for its size", "program": "VASP 6.6.1, with our DFT code for the band gap and the permittivities, and pydefect 0.10.1 for the correction", "known_error": "Hydrogen's levels were 0.09 eV from measured ones on average in eight semiconductors, though in wide gaps it came out deep where a shallow state is also seen."}, "notes": ["Charges from +1 to −3 were calculated, in a supercell of 80 atoms whose images lie 11.7 Å apart. There, at one mean-value k-point, away from Γ, VASP relaxed 19 defect structures with PBEsol, and then, with r²SCAN, the best at each charge that the defect held. A relaxation stops, often at its first step in the second functional, once it is predicted to gain under 4 meV more in the first or 8 meV in the second, and that gain is counted. One that runs out of steps may have up to 50 meV left. The size correction (after Kumagai and Oba) uses a static permittivity of 27 to 38 by axis.", "The study in r²SCAN has these doubts. A charge more negative than −1 would be unusual for this defect, and isn't counted. Its last electrons may be trapped on the host's atoms beside it. Whether a charge more negative than −1 is stable isn't known, since that turns on an energy that this method can't give. The hybrid ran only on its structures, so a level beside a charge of −2 isn't settled here either.", "Only its likeliest places were calculated, so a lower one may have been missed. Only the nearest neighbours are listed, so longer bonds may be left out.", "The remaining notes are on the crystal's structure and ground state.", "Tm is calculated as trivalent, with its 4f electrons held in the core, so their moment and levels are left out. Its PAW file is pslibrary's, regenerated with an added f projector that was set by agreement with VASP.", "Tm's empty 4f level may really lie below the conduction band, and narrow the gap.", "The gap in r²SCAN is usually too narrow, unless a real 4f level lies inside it."], "caution": "Some of these results are doubtful; see the notes after them.", "values": {"host_band_gap_eV": 6.45, "stable_charges": [1, -1], "further_charges_may_be_stable": true, "transition_levels": [{"charges": "+1/-1", "above_valence_band_eV": 3.79, "below_conduction_band_eV": 2.66}]}, "structure": {"cell": {"a": 6.017, "b": 8.394, "c": 5.828}, "sites": [["La", "4c", 0.0487, 0.25, 0.4854], ["Tm", "4a", 0, 0, 0], ["O", "4c", 0.4485, 0.25, 0.6212], ["O", "8d", 0.196, 0.5645, 0.6944]], "relaxed_in": "r²SCAN", "starting_structure": "a calculated one from the Materials Project"}, "ground_state": {"method": "r²SCAN", "program": "our DFT code", "energy_above_hull_meV_per_atom": 0, "magnetic_order_without_4f_moments": "none"}, "notes_on_the_results": {"notes": ["VASP then ran HSE06 on five of the defect's structures and on the perfect cell, with the atoms held. Those are the states that were stable in r²SCAN or might become so, and the hybrid hasn't tested any other charge. The valence-band top is the perfect cell's highest level, moved by r²SCAN's step from its k-point to the true top, and the gap of 6.4 eV is HSE06's by our DFT code. The 4f electrons of Tm are held in the core, so any band edge, level or trapping that they would bring is left out.", "As the Fermi level rises through the gap, the defect's charge seems to go from +1 to −1, then −2, then −3. (+1/−1) lies 3.79 eV above the valence-band top and 2.66 eV below the conduction-band bottom. It takes more than one electron at once (negative U), and there the charge 0 lies 1.58 eV higher. (−1/−2) isn't settled, and came out 5.74 eV above the valence-band top and 0.71 eV below the conduction-band bottom. (−2/−3) isn't settled, and came out 5.95 eV above the valence-band top and 0.50 eV below the conduction-band bottom.", "Counting from the valence-band top, the study from r²SCAN's energies, in the same gap, has (+1/−1) at 3.72 eV; (−1/−2) at 5.63 eV; (−2/−3) at 5.86 eV. Not all of that study's levels are settled.", "At a charge of +1, it has 1 O at 0.98 Å. At a charge of −1, it has 2 Tm at 2.24 to 2.29 Å, 4 O at 2.30 to 2.73 Å and 2 La at 2.38 to 2.45 Å. At a charge of −2, with one unpaired electron and 63% of the atoms' spin on one La and one Tm, it has 2 Tm at 2.16 Å, 3 O at 2.32 to 2.41 Å and 2 La at 2.43 to 2.48 Å, and one O atom has moved 0.9 Å away from it. At a charge of −3, it has 2 Tm at 2.10 Å, 3 O at 2.31 to 2.47 Å and 2 La at 2.37 to 2.59 Å, and one O atom has moved 1.1 Å away from it.", "Much of the conduction-band bottom lies on La, whose 4f levels r²SCAN misplaces, so the defect's levels are less sure than usual.", "HSE06 often makes so wide a gap too narrow, by a few tenths of an eV or, in the widest, by over 2 eV, so levels may lie further from one edge or both than is given, and one just inside the true gap may be missed.", "The remaining notes are on the crystal's structure and ground state.", "Learned potentials relaxed some other structures of this formula and put them higher, and DFT didn't calculate them, so one may still be lower."]}, "run_times": {"this_property": ["Our DFT code, r²SCAN single point (20 atoms, 36 k-points): 16 s on 4 vCPUs (Intel Xeon Platinum 8259CL).", "Our DFT code, HSE06 single point with band energies (20 atoms, 24 k-points, bands at 2 k-points): 2.2 min on 16 vCPUs (Intel Xeon).", "Our DFT code, r²SCAN single point with band energies (20 atoms, 64 k-points, bands at 4 k-points): 24 s on 4 vCPUs (Intel Xeon 6975P-C).", "Our DFT code, r²SCAN DFPT Γ-point phonons, permittivity and Born charges with their ground state (20 atoms, 36 k-points, 144-point k-mesh for the field's response in a reduced basis): 3.9 min on 16 vCPUs (AMD EPYC).", "pydefect, finite-size charge corrections, 26 runs: 2 to 4 s each on 4 vCPUs (AMD EPYC), summing to 65 s.", "Its runs, timed or not, include those on the perfect crystal, and the semilocal search for the defect's structures."]}}